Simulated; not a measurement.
{"material": "amorphous SiO₂/largely crystalline HfO₂ with an oxide layer of 75% Gd and 25% Sr", "family": "dipole layers between amorphous silica and largely crystalline hafnia", "design": {"dopant": "Sr", "codopant": "Gd", "share": 75}, "added_cations_1e14_per_cm2": {"Gd": 5.44, "Sr": 1.81}, "method": "Learned potentials made this structure. NEP89 quenched the two films, and PET-MAD relaxed them, and then, with every mass set to 25 u, melted the middle of the stack at 5000 K, held it at 3200 K for 4.5 ps, cooled it to 1400 K in 9 ps and then to 100 K, and relaxed it. r²SCAN in VASP at 420 eV (PAW, Γ point, dipole correction) then relaxed it for up to 12 steps, towards 0.12 eV/Å. Atoms tagged 0 stayed where the potentials put them, and those tagged 2 moved as one body. A threshold shift is the vacuum step of a blank, which is the same stack with a layer of HfO₂, less this stack's. The learned potential is poor for open 4f shells, so it melted Y in place of Gd, and only the DFT relaxation tells the two apart. There Gd is trivalent, with its 4f electrons held in the core, so their levels are left out of the gap. Our DFT code has no PAW file of Eu, Gd or Yb with 4f in the core, so VASP calculated these cells. The undoped ones are our DFT code's.", "check_against_measurements": "This method missed its check: for six elements, differences between mean shifts were 0.32 V off, where 0.25 was allowed and predicting no change gives 0.44. That supports a large change's direction, and not its size. The other quantities are unchecked. Measured with Gd alone, in other stacks: about −0.35 V from a cap of unknown dose, though +0.11 V without the gate's silicon overlayer (Caraveo-Frescas et al., Applied Physics Letters, 2012). Measured with Sr alone, in other stacks: the most negative of five caps of unknown dose (Kirsch et al., Applied Physics Letters, 2008), whose shifts were 0.25 to 0.6 V in size (Sivasubramani et al., VLSI Symposium 2007).", "limits": "There is no silicon channel, gate metal or fixed charge, and the layer was put at the interface by hand. The potentials have no explicit long-range electrostatics. PET-MAD's energies favour large dipoles more than r²SCAN's do, so it probably exaggerates differences between layers. The slab's free faces can set its gap. The melt's height is fixed by an assumed volume for each oxide, which the added thickness mostly repeats.", "note": "This is one small glass. Its step scatters from glass to glass by 0.6 to 1.2 V, depending on the layer, so only the mean of many is a prediction. A state's shares are of its weight inside VASP's PAW spheres, and another division would give other shares.", "zero_of_the_shifts": "The blank only adds HfO₂ to HfO₂, which should shift nothing, yet its vacuum step lies 0.26 ± 0.05 V from that of the stack with no layer, for an unknown cause. So the zero of these shifts is unsure by about that much, and those from the blank were mostly more negative than the measured ones.", "threshold_shift_of_all_cells_V": {"mean": -0.618, "standard_error": 0.074, "cells": 128, "mean_from_the_stack_with_no_layer": -0.353}, "r2SCAN": {"vacuum_step_hafnia_less_silica_eV": -1.403, "slab_gap_eV": 3.877, "highest_filled_state_shares": {"Si": 0.0, "O": 0.91, "Hf": 0.01, "Gd": 0.09, "Sr": 0.0}, "lowest_empty_state_shares": {"Si": 0.0, "O": 0.15, "Hf": 0.85, "Gd": 0.0, "Sr": 0.0}, "threshold_shift_V": -0.902, "largest_force_left_eV_per_angstrom": 0.067, "dopants": {"Gd": {"effective_coordination_number": 4.78, "oxygen_bond_angstrom": 2.265, "share_of_its_oxygens_on_Si": 0.5, "share_of_its_oxygens_on_Hf": 0.46}, "Sr": {"effective_coordination_number": 5.15, "oxygen_bond_angstrom": 2.548, "share_of_its_oxygens_on_Si": 0.67, "share_of_its_oxygens_on_Hf": 0.42}}, "Si_O_Si_bridges": 42, "oxygens_on_one_Si": 12, "O_O_bonds": 0}, "structure_from_the_learned_potentials": {"cell_angstrom": [10.5, 10.5, 29.0], "elements": "Si O Si Si Si O O Si O O Si O O O O O Si O Si O O O O Si O Si Si O O O O Si O O O Si Si Si O O O Si Si Si Si O Si O O O O O O Si O O Si O O O O O O O O O Si O O Si O O Hf Hf O O O O Hf O Hf O O O O O O O Hf O O O O Hf Hf O O O Hf Hf O O Hf Hf O O O Hf O O O O O O O Hf Hf O Hf O O O O O O O O Hf O Hf O Hf Hf O O Hf O Hf O Hf O Hf Hf O Gd Gd O O Gd O Gd O Sr O O Sr O O Gd O O O Gd", "tags": "0001010000011000011101010110001101000011101101101010110000110100111010112122212111221112112122221221222122112211222122111122111212112112212211111111111111111111111", "positions_angstrom": [[4.517, 4.554, 6.069], [3.075, 4.313, 6.762], [4.161, 9.939, 6.086], [7.114, 1.963, 11.1], [8.043, 7.101, 6.151], [3.984, 0.347, 10.146], [4.951, 3.144, 5.412], [3.866, 0.668, 8.567], [1.1, 3.578, 8.429], [8.564, 9.489, 8.517], [5.426, 1.963, 6.429], [9.939, 10.13, 10.739], [1.893, 10.403, 11.941], [9.339, 2.092, 8.157], [1.422, 2.11, 6.321], [8.844, 5.83, 5.555], [1.598, 0.598, 6.902], [6.764, 3.344, 10.272], [3.206, 9.819, 11.149], [7.766, 8.582, 10.951], [9.036, 8.365, 6.213], [4.448, 4.271, 10.807], [6.899, 2.22, 6.995], [6.025, 1.114, 13.685], [2.257, 0.732, 8.38], [5.998, 4.732, 10.678], [8.418, 9.818, 10.137], [7.51, 6.721, 7.649], [4.508, 1.939, 7.783], [8.569, 0.456, 6.26], [3.667, 6.499, 12.057], [0.545, 7.354, 13.938], [5.689, 4.797, 7.176], [2.058, 5.697, 10.532], [2.621, 10.382, 5.866], [6.006, 6.187, 7.948], [9.541, 4.578, 6.27], [8.461, 1.982, 6.776], [1.787, 8.214, 18.275], [5.975, 5.906, 9.526], [9.003, 4.584, 15.304], [9.264, 9.726, 7.05], [3.176, 4.928, 11.521], [10.365, 4.43, 14.473], [1.624, 3.633, 6.876], [0.7, 3.227, 15.212], [0.287, 0.318, 11.968], [5.227, 0.574, 5.614], [8.382, 2.376, 12.041], [0.638, 4.596, 6.011], [0.445, 1.938, 11.695], [5.017, 7.252, 7.227], [0.723, 5.821, 14.535], [2.3, 7.131, 11.303], [9.304, 4.631, 7.904], [4.519, 5.859, 5.078], [5.155, 7.275, 5.6], [0.322, 10.137, 7.095], [5.928, 1.53, 12.072], [1.027, 7.321, 12.3], [6.736, 7.377, 5.217], [9.455, 7.668, 13.786], [4.384, 8.617, 5.179], [4.37, 9.854, 7.725], [6.653, 2.408, 14.424], [9.752, 3.831, 10.334], [9.806, 3.05, 11.773], [8.979, 3.137, 5.754], [2.624, 8.438, 10.418], [10.008, 3.449, 8.789], [6.625, 5.502, 11.971], [10.097, 0.082, 13.376], [3.656, 2.996, 22.402], [1.898, 6.873, 19.777], [8.9, 1.585, 21.917], [3.658, 1.623, 23.876], [1.909, 4.113, 22.1], [3.706, 8.069, 20.187], [0.158, 2.999, 22.398], [3.427, 0.345, 19.845], [5.207, 1.404, 19.817], [2.088, 0.958, 15.157], [5.405, 1.585, 21.916], [3.654, 6.883, 23.847], [3.631, 2.804, 20.205], [0.149, 8.152, 20.28], [7.159, 2.433, 20.209], [1.911, 9.37, 22.088], [5.227, 6.574, 19.744], [9.106, 7.942, 18.181], [7.157, 4.444, 23.921], [0.37, 5.691, 19.49], [3.653, 4.441, 23.922], [0.16, 8.253, 22.368], [5.405, 5.591, 23.486], [8.905, 4.11, 22.106], [8.36, 5.214, 18.794], [3.663, 9.679, 23.906], [8.91, 0.329, 23.494], [0.062, 9.447, 18.429], [5.405, 4.111, 22.11], [0.159, 4.444, 23.915], [7.16, 8.25, 22.372], [0.884, 1.435, 16.488], [0.156, 6.883, 23.84], [5.402, 6.838, 21.894], [5.58, 7.458, 17.984], [9.111, 6.707, 19.778], [5.414, 9.368, 22.091], [1.909, 6.843, 21.89], [7.168, 9.0, 16.401], [5.456, 2.352, 18.128], [7.154, 1.625, 23.878], [0.161, 9.681, 23.906], [0.159, 1.624, 23.867], [9.078, 1.62, 19.789], [3.661, 8.251, 22.37], [7.154, 6.884, 23.849], [7.105, 3.716, 18.335], [6.287, 4.588, 16.79], [4.423, 7.884, 14.4], [8.49, 10.345, 19.023], [8.901, 6.84, 21.891], [7.163, 9.68, 23.912], [5.754, 4.759, 19.447], [3.378, 5.776, 19.011], [5.6, 10.08, 18.948], [1.908, 5.591, 23.479], [6.653, 6.769, 14.553], [7.154, 2.997, 22.403], [0.184, 2.829, 20.303], [7.205, 8.98, 18.412], [8.906, 5.591, 23.481], [3.753, 4.044, 15.74], [7.144, 7.718, 20.138], [5.412, 0.329, 23.495], [1.913, 1.587, 21.915], [5.628, 7.806, 15.95], [8.909, 9.368, 22.089], [1.912, 0.329, 23.492], [1.867, 0.214, 17.889], [1.878, 1.7, 19.673], [3.514, 9.411, 18.401], [4.204, 9.315, 12.282], [3.068, 2.768, 14.303], [8.78, 9.578, 14.732], [10.047, 10.414, 16.63], [0.276, 0.377, 19.815], [3.993, 3.97, 17.793], [6.845, 10.196, 13.846], [5.677, 7.673, 12.69], [10.022, 4.23, 12.864], [9.016, 6.625, 11.533], [1.746, 2.779, 17.9], [4.15, 9.28, 16.542], [10.369, 4.486, 17.537], [2.575, 3.985, 12.607], [1.363, 8.439, 14.731], [3.185, 9.646, 14.46], [7.557, 0.724, 10.162], [8.877, 2.603, 18.052], [4.457, 1.007, 14.109], [6.892, 4.508, 14.778]]}, "structure_after_r2SCAN": {"cell_angstrom": [10.5, 10.5, 29.0], "elements": "Si O Si Si Si O O Si O O Si O O O O O Si O Si O O O O Si O Si Si O O O O Si O O O Si Si Si O O O Si Si Si Si O Si O O O O O O Si O O Si O O O O O O O O O Si O O Si O O Hf Hf O O O O Hf O Hf O O O O O O O Hf O O O O Hf Hf O O O Hf Hf O O Hf Hf O O O Hf O O O O O O O Hf Hf O Hf O O O O O O O O Hf O Hf O Hf Hf O O Hf O Hf O Hf O Hf Hf O Gd Gd O O Gd O Gd O Sr O O Sr O O Gd O O O Gd", "tags": "0001010000011000011101010110001101000011101101101010110000110100111010112122212111221112112122221221222122112211222122111122111212112112212211111111111111111111111", "positions_angstrom": [[4.517, 4.554, 6.069], [3.075, 4.313, 6.762], [4.161, 9.939, 6.086], [7.13, 1.99, 11.035], [8.043, 7.101, 6.151], [4.007, 0.394, 10.142], [4.951, 3.144, 5.412], [3.866, 0.668, 8.567], [1.1, 3.578, 8.429], [8.564, 9.489, 8.517], [5.426, 1.963, 6.429], [9.915, 10.173, 10.707], [1.882, 10.402, 11.873], [9.339, 2.092, 8.157], [1.422, 2.11, 6.321], [8.844, 5.83, 5.555], [1.598, 0.598, 6.902], [6.821, 3.387, 10.214], [3.213, 9.846, 11.105], [7.746, 8.604, 10.941], [9.036, 8.365, 6.213], [4.492, 4.248, 10.802], [6.899, 2.22, 6.995], [6.077, 1.18, 13.626], [2.257, 0.732, 8.38], [6.029, 4.744, 10.671], [8.397, 9.84, 10.122], [7.51, 6.721, 7.649], [4.508, 1.939, 7.783], [8.569, 0.456, 6.26], [3.71, 6.517, 11.946], [0.599, 7.374, 13.795], [5.689, 4.797, 7.176], [2.15, 5.755, 10.342], [2.621, 10.382, 5.866], [6.006, 6.187, 7.948], [9.541, 4.578, 6.27], [8.461, 1.982, 6.776], [1.873, 8.414, 18.18], [5.979, 5.932, 9.532], [9.012, 4.696, 15.254], [9.264, 9.726, 7.05], [3.185, 4.961, 11.398], [10.362, 4.499, 14.416], [1.624, 3.633, 6.876], [0.71, 3.306, 15.148], [0.293, 0.354, 11.917], [5.227, 0.574, 5.614], [8.428, 2.336, 11.956], [0.638, 4.596, 6.011], [0.487, 1.969, 11.635], [5.017, 7.252, 7.227], [0.766, 5.859, 14.431], [2.373, 7.164, 11.167], [9.304, 4.631, 7.904], [4.519, 5.859, 5.078], [5.155, 7.275, 5.6], [0.322, 10.137, 7.095], [5.936, 1.621, 12.019], [1.102, 7.323, 12.172], [6.736, 7.377, 5.217], [9.515, 7.675, 13.597], [4.384, 8.617, 5.179], [4.37, 9.854, 7.725], [6.744, 2.459, 14.358], [9.761, 3.873, 10.32], [9.832, 3.064, 11.74], [8.979, 3.137, 5.754], [2.679, 8.49, 10.304], [10.008, 3.449, 8.789], [6.662, 5.493, 11.974], [10.12, 0.149, 13.333], [3.745, 3.191, 22.276], [1.99, 7.069, 19.66], [8.988, 1.78, 21.79], [3.747, 1.819, 23.75], [1.998, 4.309, 21.973], [3.789, 8.274, 20.074], [0.246, 3.194, 22.271], [3.515, 0.554, 19.737], [5.286, 1.609, 19.711], [2.116, 1.051, 15.047], [5.494, 1.78, 21.79], [3.743, 7.079, 23.721], [3.718, 2.995, 20.099], [0.234, 8.352, 20.171], [7.242, 2.645, 20.105], [2.0, 9.566, 21.962], [5.308, 6.764, 19.647], [9.177, 8.141, 18.078], [7.246, 4.639, 23.794], [0.454, 5.924, 19.353], [3.742, 4.637, 23.796], [0.249, 8.449, 22.242], [5.494, 5.787, 23.36], [8.994, 4.306, 21.979], [8.442, 5.4, 18.722], [3.751, 9.875, 23.78], [8.998, 0.524, 23.368], [0.141, 9.623, 18.349], [5.493, 4.307, 21.984], [0.248, 4.639, 23.788], [7.248, 8.446, 22.246], [0.955, 1.548, 16.396], [0.245, 7.079, 23.714], [5.491, 7.034, 21.768], [5.719, 7.626, 17.911], [9.193, 6.91, 19.662], [5.503, 9.564, 21.965], [1.998, 7.039, 21.764], [7.205, 9.211, 16.346], [5.546, 2.551, 18.027], [7.243, 1.821, 23.751], [0.25, 9.876, 23.78], [0.247, 1.82, 23.741], [9.16, 1.805, 19.686], [3.75, 8.446, 22.243], [7.243, 7.079, 23.722], [7.179, 3.922, 18.265], [6.34, 4.815, 16.731], [4.495, 7.9, 14.37], [8.576, 10.533, 18.948], [8.99, 7.035, 21.764], [7.252, 9.876, 23.785], [5.831, 4.958, 19.362], [3.475, 5.998, 18.884], [5.677, 10.29, 18.848], [1.997, 5.787, 23.352], [6.829, 6.997, 14.498], [7.243, 3.193, 22.277], [0.271, 3.025, 20.175], [7.279, 9.191, 18.336], [8.995, 5.787, 23.354], [3.972, 4.182, 15.48], [7.234, 7.931, 20.045], [5.5, 0.525, 23.369], [2.001, 1.782, 21.788], [5.727, 7.947, 15.893], [8.998, 9.564, 21.962], [2.001, 0.525, 23.366], [1.965, 0.391, 17.794], [1.971, 1.904, 19.558], [3.59, 9.614, 18.319], [4.199, 9.336, 12.241], [3.113, 2.848, 14.146], [8.816, 9.558, 14.66], [10.138, 10.528, 16.548], [0.366, 0.593, 19.682], [4.092, 4.176, 17.601], [6.866, 10.23, 13.718], [5.804, 7.796, 12.628], [9.987, 4.251, 12.827], [9.047, 6.602, 11.421], [1.861, 2.948, 17.764], [4.236, 9.401, 16.474], [10.448, 4.609, 17.479], [2.474, 4.052, 12.448], [1.373, 8.466, 14.62], [3.223, 9.688, 14.404], [7.51, 0.725, 10.103], [8.922, 2.78, 17.965], [4.513, 1.072, 14.055], [6.868, 4.619, 14.675]]}, "run_times": ["melt and quench of 2 cells with the learned potential PET-MAD, 64 runs (163 atoms): 2,127 to 6,183 s each on 4 vCPUs (AMD EPYC, Intel Xeon).", "r²SCAN relaxation in VASP, 128 runs (163 atoms): 764 to 6,133 s each on 16 vCPUs (AMD EPYC, Intel Xeon).", "HSE06 single point in VASP, 4 runs (163 atoms): 1,410 to 1,821 s each on 16 vCPUs (AMD EPYC, Intel Xeon)."]}